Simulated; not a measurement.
{"formula": "ZnAu2F8", "space_group": "P4/mcc", "property": "relaxed structure and formation energy", "method": {"name": "r²SCAN", "program": "our DFT code", "known_error": "On oxides and halides in our tests, it missed measured formation enthalpies by 0.07 eV per atom and volumes by 1% on average. Its competing phases and elements may have used any of our builds. Put on one zero, their energies agreed within 0.13 meV per atom in nine of ten, but about one magnetic run in fifty ended in another state."}, "notes": ["A learned potential took the relaxation's first steps, and DFT finished it. No distortion of lower symmetry was looked for, except any that an order of spins or orbitals brings, so the crystal may be unstable against one.", "The values with spin–orbit coupling rest on a further run, with no atom moved. All the others leave it out. In our tests on six compounds, our DFT code and VASP differed by 0.01 eV per atom on average in the coupling's effect on the formation energy.", "The hull is built from a list of measured and predicted phases of these elements, in the same method. Most of those were relaxed by a learned potential and then loosely by DFT, which in a few left the potential's cell as it was.", "In our tests the cohesive energies of 22 transition metals missed by 0.4 eV per atom on average, and a compound carries its elements' errors in proportion.", "The formation energy is relative to hcp Zn, fcc Au and F₂ molecules.", "In our tests on compounds of Rh, Ir, Pd, Pt or Au with oxygen or a halogen, the gap in r²SCAN was typically 30 to 50% narrower than HSE06's, which may itself be too wide."], "caution": "Some of these results are doubtful; see the notes after them.", "structure": {"cell": {"a": 5.623, "c": 9.868}, "sites": [["Zn", "2a", 0, 0, 0.25], ["Au", "4e", 0, 0.5, 0], ["F", "16n", 0.1415, 0.2954, 0.1359]], "relaxed_in": "r²SCAN", "before_relaxation": {"source": "a guess, made by putting other elements into another crystal's structure, and relaxing or resizing it with learned potentials", "space_group": "P4/mcc", "cell": {"a": 5.62, "c": 9.825}, "sites": [["Zn", "2a", 0, 0, 0.25], ["Au", "4e", 0, 0.5, 0], ["F", "16n", 0.1431, 0.2944, 0.1358]]}}, "values": {"formation_energy_eV_per_atom": -1.558, "energy_above_hull_meV_per_atom": 24, "cohesive_energy_eV_per_atom": 2.95, "band_gap_eV": 2.15, "gap_is_direct": true, "least_direct_gap_eV": 2.15, "density_g_per_cm3": 6.51, "volume_Å3_per_atom": 14.18, "magnetic_order": "none", "formation_energy_with_spin_orbit_eV_per_atom": -1.58, "band_gap_with_spin_orbit_eV": 2.07, "least_direct_gap_with_spin_orbit_eV": 2.07, "dimensions_of_bonding": 3, "is_polar": false, "nearest_neighbours_Å": {"Au–F": 1.94, "Zn–F": 2.16}, "neighbours": {"Zn": "8 F at 2.16 Å [ZnF₈ square antiprism]", "Au": "4 F at 1.94 Å [AuF₄ square]", "F": "1 Au at 1.94 Å and 1 Zn at 2.16 Å (Au–F–Zn 132°)"}, "shortest_distances_of_other_pairs_Å": {"Zn–Au": 3.74, "Au–Au": 3.98}, "lowest_mixture_of_other_formulas": [{"formula": "AuF3", "space_group": "P6_122", "share_of_atoms": 0.727, "formation_energy_eV_per_atom": -1.152, "structure_is_from": "the Materials Project"}, {"formula": "ZnF2", "space_group": "P4_2/mnm", "share_of_atoms": 0.273, "formation_energy_eV_per_atom": -2.591, "structure_is_from": "the Materials Project"}], "energy_above_that_mixture_meV_per_atom": -14}, "measured": ["Measured on ZnAu2F8 (P21/c): volume 14.07 Å³/atom (diffraction)."], "notes_on_the_results": {"notes": ["Through its 8 F, Zn shares corners with 8 Au. Through its 4 F, Au shares corners with 4 Zn.", "The crystal lies 24 meV per atom above another structure of this formula, a measured one (COD 1510406) in space group P2_1/c. That structure has a formation energy of −1.582 eV per atom and 14.0 Å³ per atom, and is listed with 22 atoms in its primitive cell. On its own mesh of k-points, that structure's gap is 2.4 eV in r²SCAN.", "The relaxed crystal is itself among the listed phases, one built by analogy with a form of CdAu₂F₈.", "No moments survive from a start with parallel spins.", "The band gap is direct, at M."]}, "run_times": {"relaxation_and_ground_state": ["The learned potential PET-MAD, first guess at the structure, which DFT may not use (22 atoms): 22 s on 4 vCPUs (AMD EPYC).", "Our DFT code, r²SCAN single point, 3 runs (22 atoms): from 7 s (18 k-points) to 19 s (128 k-points) on 4 vCPUs, summing to 36 s.", "Our DFT code, r²SCAN relaxation (22 atoms, 36 k-points, 5 steps): 12 s on 4 vCPUs (AMD EPYC).", "Our DFT code, r²SCAN single point with band energies (22 atoms, 36 k-points, bands at 43 k-points): 10 s on 16 vCPUs (Intel Xeon).", "Our DFT code, r²SCAN single point with band energies (22 atoms, 36 k-points, bands at 3 k-points): 8 s on 4 vCPUs (AMD EPYC).", "Our DFT code, r²SCAN+SOC single point with band energies (22 atoms, 18 k-points, bands at 10 k-points): 9 s on 16 vCPUs (AMD EPYC).", "Together these used 10 vCPU-minutes."]}}